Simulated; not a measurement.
{"formula": "SrCaNi", "space_group": "P2_1/m", "property": "electric field gradients and quadrupole couplings", "method": {"name": "r²SCAN+rVV10", "program": "our DFT code", "known_error": "In our tests on 74 crystals, none a known magnet or with a U, 83 quadrupole couplings lay typically 10% from the measured ones, but small ones can be far off, and in four salts with nearly degenerate d orbitals Fe's Mössbauer splittings were mostly 1.6 to 3 times too large."}, "notes": ["The gradients are for atoms at rest. Vzz is the tensor's principal value of largest size. A coupling is the size of eQVzz/h, for the isotope's tabulated quadrupole moment Q (Stone, IAEA, INDC(NDS)-0833, 2021).", "The gradient at Ni is less sure than the known error says. In our repeats of gradients over 0.3 × 10²¹ V/m² that passed our other checks, our DFT code's and VASP's sizes differed by over a quarter at 17 of 48 sites of Ni and 12 of 44 of Ir, against 4% of all others.", "The gradients are those of the magnetic state, whose order, uneven filling of the orbitals or slight distortion can give a site a gradient or an asymmetry that the structure's symmetry forbids. Where it makes a site's atoms differ, the largest is given. An NQR line leaves out the hyperfine field of that order, which would split it."], "caution": "Some of these results are doubtful; see the notes after them.", "values": {"sites": {"Sr": {"Vzz_1e21_V_per_m2": -4.35, "asymmetry": 0.25, "isotope": "87Sr", "quadrupole_coupling_size_MHz": 32.1, "highest_NQR_line_MHz": 5.32}, "Ca": {"Vzz_1e21_V_per_m2": 2.38, "asymmetry": 0.89, "Vzz_axis": "at 79° to its shortest bond (to Ni)", "isotope": "43Ca", "quadrupole_coupling_size_MHz": 2.34, "highest_NQR_line_MHz": 0.459}, "Ni": {"Vzz_1e21_V_per_m2": -1.22, "asymmetry": 0.96, "isotope": "61Ni", "quadrupole_coupling_size_MHz": 4.77, "highest_NQR_line_MHz": 2.73}}}, "structure": {"cell": {"a": 6.64, "b": 4.048, "c": 7.997, "beta": 111.64}, "sites": [["Sr", "2e", 0.2502, 0.25, 0.1986], ["Ca", "2e", 0.2225, 0.25, 0.6983], ["Ni", "2e", 0.5841, 0.25, 0.0198]], "relaxed_in": "r²SCAN+rVV10", "starting_structure": "a calculated one from the Alexandria database"}, "ground_state": {"method": "r²SCAN+rVV10", "program": "our DFT code", "energy_above_hull_meV_per_atom": 81, "magnetic_order": "antiferromagnetic", "kind_of_order_is_decided_in_this_method": false}, "notes_on_the_results": {"notes": ["At Sr and Ni, a coarser mesh of k-points may change the gradient by up to a quarter, or by 0.04 × 10²¹ V/m² where it is small.", "Where the asymmetry is near 1, Vzz's sign and axis say little.", "The remaining notes are on the crystal's structure and ground state.", "Another structure of this formula, one from Alexandria in space group P2_1/m too but with its atoms arranged differently, lies 36 meV per atom below the crystal.", "The magnetic order is undecided, since the lowest states are too close to rank with confidence. DFT often gives a metal weak moments that the real one lacks, so this one's may not be real."]}, "run_times": {"this_property": ["Our DFT code, r²SCAN+rVV10 single point with electric field gradients, 2 runs (12 atoms, spin-polarised): 2.1 min (216 k-points) and 3.6 min (448 k-points) on 16 vCPUs."]}}